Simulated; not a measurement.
{"material": "Nb₃Sn on Si(001)", "family": "metallic compounds on silicon and germanium", "design": {"semiconductor": "Si", "face": "(001)", "contact": "Nb3Sn"}, "name": "Nb₃Sn on Si(001)", "semiconductor": "Si", "semiconductor_face": "(001)", "contact": "Nb3Sn", "contact_structure": "relaxed from COD 1523423", "contact_space_group": "Pm-3n", "spin": "none, so any magnetic order is left out", "terminating_element": null, "segregated_element": null, "method": "Periodic cells of alternating semiconductor and contact, each with two interfaces and its own orientation of the contact, which takes the strain. The learned potential PET-MAD chose each cell's endings and arrangement. Our DFT code then relaxed all but the semiconductor's middle in r²SCAN (PAW, 480 eV). A barrier joins r²SCAN's Fermi level to the bulk's HSE06 band edges through the electrostatic potential in that middle, with spin–orbit coupling in the valence edge. It and the interface energy are means of the cell's two interfaces. The interface energy is against the bulk semiconductor and the strained contact, whose strain energy is the learned potential's, at the chemical potentials given, and against the pure element for any added atoms. A relaxation has settled once its forces are under 0.12 eV/Å and the next step promises under 0.03 eV, or once they are under 0.35 eV/Å and two steps have gained under 0.03 eV.", "check_against_measurements": {"summary": "This method failed its comparison with measurements on such contacts. Against published barriers of 12 compound contacts on Si and Ge, half of them sputtered nitrides and most with one reading, it was 0.30 eV off (root mean square). The difference between two contacts was 0.36 eV off, which is worse than the 0.26 eV of predicting none, and had the right sign in only 7 of 18 pairs that differ by 0.2 eV or more. Three of the nitrides, including the worst miss, had an amorphous layer at the interface, which the calculation lacks, but it fails without them too. SiGe and interface energies are unchecked. So these values are this method's, and aren't known to be a real contact's.", "properties": {}}, "notes": ["every interface is clean and at 0 K; the search lets the outer 3 to 4 Å of each crystal mix, which for a reactive metal can take up most or all of the contact, as that may be only 11 Å thick", "the search is short and can miss the lowest arrangement, and the barriers have no image lowering or band bending", "the k-mesh is shifted to leave out the zone's centre, so states at a band's very edge aren't sampled; a negative barrier means that the Fermi level lies in the band, and its size is rough", "VASP supplied the band edges' small steps from the k-mesh to the true extrema, and the spin–orbit shift"], "caution": "Some of these results are doubtful; see the notes after them.", "electron_barrier_eV": 0.29, "hole_barrier_eV": 0.83, "hse06_band_gap_eV": 1.12, "interface_energy_J_per_m2": 0.49, "values_are": "means over the cells", "cells_without_a_result": 0, "barrier_standard_error_eV": 0.14, "barrier_standard_error_is": "from the 0.14 eV by which such a contact's cells usually scatter", "chemical_potentials_against_the_elements_eV": {"Si": 0.0, "Nb": -0.17, "Sn": -0.51}, "cells": [{"contact_face": "(100)", "contact_strains_percent": [2.5, 2.5], "area_angstrom2": 59.2, "formula": "Nb34Si61Sn9", "electron_barrier_eV": 0.29, "hole_barrier_eV": 0.83, "interface_energy_J_per_m2": 0.49, "rough_electron_barriers_at_the_semiconductors_upper_and_lower_faces_from_the_field_in_its_middle_eV": [0.22, 0.37], "depth_of_the_deepest_atom_whose_bonding_differs_from_the_bulks_angstrom": 4.1, "k_mesh": [4, 4, 1], "largest_force_eV_per_angstrom": 0.1, "relaxation_settled": true, "thickest_mixed_layer_angstrom": 1.5, "contact_atoms": 43, "contact_atoms_over_3.6_angstrom_from_the_semiconductors": 22, "structure_from_the_learned_potential": {"lattice_angstrom": [[7.693, 0.0, 0.0], [0.0, 7.693, 0.0], [0.631, 3.508, 34.202]], "species": ["Nb", "Nb", "Si", "Nb", "Nb", "Sn", "Nb", "Nb", "Nb", "Nb", "Si", "Si", "Si", "Si", "Si", "Si", "Si", "Si", "Si", "Si", "Si", "Si", "Si", "Si", "Si", "Si", "Si", "Si", "Si", "Si", "Si", "Si", "Si", "Si", "Si", "Si", "Si", "Si", "Si", "Si", "Si", "Si", "Si", "Si", "Si", "Si", "Si", "Si", "Si", "Si", "Si", "Si", "Si", "Si", "Si", "Si", "Si", "Si", "Si", "Si", "Si", "Si", "Si", "Si", "Si", "Si", "Nb", "Nb", "Si", "Si", "Si", "Si", "Nb", "Nb", "Nb", "Nb", "Nb", "Nb", "Sn", "Sn", "Nb", "Nb", "Nb", "Nb", "Sn", "Sn", "Nb", "Nb", "Nb", "Nb", "Nb", "Nb", "Sn", "Sn", "Nb", "Nb", "Nb", "Nb", "Nb", "Nb", "Sn", "Sn", "Nb", "Nb"], "cartesian_positions_angstrom": [[0.81, 3.305, -12.259], [4.547, 7.052, -12.245], [2.764, 5.099, -11.213], [3.605, 2.338, -11.048], [7.596, 6.046, -11.013], [6.623, 1.276, -11.012], [1.764, 0.31, -11.011], [5.481, 4.239, -10.96], [0.655, 3.621, -9.708], [4.242, 7.189, -9.692], [1.799, 5.994, -9.087], [5.089, 2.106, -8.891], [6.21, 5.675, -8.828], [2.391, 1.852, -8.785], [5.747, 0.035, -7.542], [5.797, 3.841, -7.451], [1.954, 3.925, -7.504], [1.974, 7.688, -7.437], [3.855, 3.882, -6.129], [3.884, -0.026, -6.09], [0.041, 3.815, -6.114], [-0.011, 0.03, -6.165], [3.846, 5.77, -4.76], [3.846, 1.923, -4.76], [0.0, 5.77, -4.76], [0.0, 1.923, -4.76], [5.77, 1.923, -3.4], [5.77, 5.77, -3.4], [1.923, 1.923, -3.4], [1.923, 5.77, -3.4], [5.77, 3.846, -2.04], [5.77, 7.693, -2.04], [1.923, 3.846, -2.04], [1.923, 7.693, -2.04], [0.0, 0.0, -0.68], [0.0, 3.846, -0.68], [3.846, 0.0, -0.68], [3.846, 3.846, -0.68], [0.0, 1.923, 0.68], [0.0, 5.77, 0.68], [3.846, 1.923, 0.68], [3.846, 5.77, 0.68], [1.923, 5.77, 2.04], [1.923, 1.923, 2.04], [5.77, 5.77, 2.04], [5.77, 1.923, 2.04], [1.923, 7.693, 3.4], [1.923, 3.846, 3.4], [5.77, 7.693, 3.4], [5.77, 3.846, 3.4], [3.846, 3.846, 4.76], [3.846, 0.0, 4.76], [0.0, 3.846, 4.76], [0.0, 0.0, 4.76], [3.876, 5.773, 6.15], [3.808, 1.919, 6.099], [7.654, 5.766, 6.099], [7.723, 1.927, 6.15], [1.888, 5.822, 7.401], [5.734, 1.975, 7.401], [1.955, 1.882, 7.551], [5.802, 5.728, 7.551], [5.753, 0.108, 8.761], [1.906, 3.954, 8.761], [1.79, 7.584, 8.947], [5.637, 3.738, 8.947], [2.244, 1.966, 10.34], [6.091, 5.812, 10.34], [7.411, 0.649, 10.427], [3.564, 4.495, 10.427], [0.372, 3.942, 10.652], [4.219, 0.095, 10.651], [1.512, 6.561, 11.356], [5.359, 2.715, 11.356], [0.362, 1.97, 12.632], [4.209, 5.816, 12.632], [6.161, 0.036, 12.718], [2.315, 3.882, 12.718], [3.21, 1.032, 12.95], [7.056, 4.878, 12.95], [5.204, 2.899, 14.032], [1.358, 6.746, 14.032], [6.149, 5.845, 15.45], [2.304, 1.996, 15.45], [7.151, 1.001, 15.344], [3.305, 4.848, 15.342], [4.271, 0.029, 15.411], [0.427, 3.874, 15.41], [5.22, 2.911, 16.68], [1.376, 6.76, 16.681], [0.422, 1.983, 17.978], [4.276, 5.828, 17.972], [3.292, 0.998, 18.023], [7.137, 4.845, 18.009], [6.162, 0.02, 17.976], [2.309, 3.866, 17.968], [5.232, 2.916, 19.301], [1.37, 6.759, 19.302], [6.176, 5.799, 20.635], [2.344, 1.947, 20.672], [7.142, 0.978, 20.596], [3.301, 4.824, 20.567], [4.275, 0.02, 20.62], [0.434, 3.852, 20.575]]}, "structure_relaxed_in_r2scan": {"lattice_angstrom": [[7.693, 0.0, 0.0], [0.0, 7.693, 0.0], [0.764, 3.457, 34.207]], "species": ["Nb", "Nb", "Si", "Nb", "Nb", "Sn", "Nb", "Nb", "Nb", "Nb", "Si", "Si", "Si", "Si", "Si", "Si", "Si", "Si", "Si", "Si", "Si", "Si", "Si", "Si", "Si", "Si", "Si", "Si", "Si", "Si", "Si", "Si", "Si", "Si", "Si", "Si", "Si", "Si", "Si", "Si", "Si", "Si", "Si", "Si", "Si", "Si", "Si", "Si", "Si", "Si", "Si", "Si", "Si", "Si", "Si", "Si", "Si", "Si", "Si", "Si", "Si", "Si", "Si", "Si", "Si", "Si", "Nb", "Nb", "Si", "Si", "Si", "Si", "Nb", "Nb", "Nb", "Nb", "Nb", "Nb", "Sn", "Sn", "Nb", "Nb", "Nb", "Nb", "Sn", "Sn", "Nb", "Nb", "Nb", "Nb", "Nb", "Nb", "Sn", "Sn", "Nb", "Nb", "Nb", "Nb", "Nb", "Nb", "Sn", "Sn", "Nb", "Nb"], "cartesian_positions_angstrom": [[0.774, 3.393, -12.27], [4.522, 7.144, -12.216], [2.754, 5.125, -11.203], [3.565, 2.371, -11.078], [7.559, 6.127, -11.025], [6.58, 1.389, -11.022], [1.669, 0.382, -11.034], [5.415, 4.281, -10.98], [0.659, 3.63, -9.692], [4.215, 7.18, -9.671], [1.743, 6.037, -9.15], [4.938, 2.094, -8.89], [6.185, 5.633, -8.835], [2.426, 1.885, -8.785], [5.751, -0.012, -7.553], [5.786, 3.792, -7.477], [1.944, 3.943, -7.507], [2.001, 7.682, -7.472], [3.854, 3.882, -6.132], [3.894, -0.029, -6.088], [0.029, 3.815, -6.115], [0.001, 0.026, -6.18], [3.846, 5.77, -4.76], [3.846, 1.923, -4.76], [0.0, 5.77, -4.76], [0.0, 1.923, -4.76], [5.77, 1.923, -3.4], [5.77, 5.77, -3.4], [1.923, 1.923, -3.4], [1.923, 5.77, -3.4], [5.77, 3.846, -2.04], [5.77, 7.693, -2.04], [1.923, 3.846, -2.04], [1.923, 7.693, -2.04], [0.0, 0.0, -0.68], [0.0, 3.846, -0.68], [3.846, 0.0, -0.68], [3.846, 3.846, -0.68], [0.0, 1.923, 0.68], [0.0, 5.77, 0.68], [3.846, 1.923, 0.68], [3.846, 5.77, 0.68], [1.923, 5.77, 2.04], [1.923, 1.923, 2.04], [5.77, 5.77, 2.04], [5.77, 1.923, 2.04], [1.923, 7.693, 3.4], [1.923, 3.846, 3.4], [5.77, 7.693, 3.4], [5.77, 3.846, 3.4], [3.846, 3.846, 4.76], [3.846, 0.0, 4.76], [0.0, 3.846, 4.76], [0.0, 0.0, 4.76], [3.864, 5.773, 6.161], [3.775, 1.913, 6.096], [7.623, 5.76, 6.096], [7.71, 1.927, 6.161], [1.855, 5.796, 7.4], [5.7, 1.95, 7.399], [1.929, 1.856, 7.577], [5.777, 5.703, 7.577], [5.81, 0.109, 8.81], [1.964, 3.955, 8.812], [1.677, 7.552, 8.946], [5.52, 3.704, 8.948], [2.28, 1.933, 10.326], [6.126, 5.78, 10.324], [7.451, 0.672, 10.478], [3.605, 4.521, 10.478], [0.507, 4.005, 10.747], [4.353, 0.16, 10.747], [1.642, 6.685, 11.391], [5.49, 2.839, 11.39], [0.431, 2.047, 12.693], [4.279, 5.893, 12.691], [6.238, 0.074, 12.794], [2.395, 3.919, 12.793], [3.274, 1.107, 12.991], [7.12, 4.954, 12.988], [5.256, 2.955, 14.072], [1.405, 6.801, 14.07], [6.212, 5.93, 15.512], [2.36, 2.08, 15.516], [7.221, 1.061, 15.396], [3.376, 4.909, 15.392], [4.351, 0.076, 15.426], [0.501, 3.913, 15.423], [5.298, 2.958, 16.724], [1.467, 6.808, 16.727], [0.509, 2.068, 18.018], [4.358, 5.916, 18.007], [3.356, 1.05, 18.054], [7.192, 4.894, 18.038], [6.201, 0.042, 18.008], [2.35, 3.882, 17.999], [5.286, 2.964, 19.324], [1.416, 6.805, 19.307], [6.226, 5.854, 20.68], [2.406, 1.994, 20.723], [7.212, 1.019, 20.611], [3.359, 4.854, 20.57], [4.375, 0.024, 20.596], [0.517, 3.865, 20.567]]}}], "notes_on_the_results": {"notes": ["the chemical potentials given are in the middle of the range that the two crystals allow; the search could add or remove atoms at those, as if from a reservoir, and the interface energy includes what that gained; had the two crystals been their only source, with pure elements left over, the same cells would give about 0.7 J/m², or less if those elements reacted in turn", "in its cell the two crystals have mixed, so the interface isn't abrupt: the barrier there is that of the mixed layer found, and not of the contact's own crystal and face, and the interface energy includes the heat of that reaction, as far as this thin cell and short search let it go"]}, "run_times": ["structure search with the learned potential PET-MAD (104 atoms): 629 s on 16 vCPUs (AMD EPYC).", "r²SCAN relaxation in our DFT code (104 atoms): 90 s on 16 vCPUs (AMD EPYC).", "r²SCAN single point in our DFT code (104 atoms): 204 s on 16 vCPUs (AMD EPYC)."]}